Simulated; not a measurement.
{"what": "The least recoil energy that knocks Cl off a surface, as in sputtering and in the ion step of plasma atomic layer etching", "surface": "bare Al(111), then modified (added Cl: 9 in the cell, or 10.9 per nm²)", "kick": "It's given to the Cl atom, along the outward normal.", "series": "Other records change the material, its ending, the modifier, its coverage, the kicked atoms or the angle.", "method": "Born–Oppenheimer molecular dynamics in plane-wave PAW DFT, with r²SCAN in VASP, a cutoff of 400 eV and no dipole correction. It has a shifted 2×2 mesh, Gaussian smearing of 0.2 eV, whose free energy it follows, and the PAW files Al and Cl.", "search": "The kicked atoms are given one common velocity, and the rest start still, at 0 K. Velocity Verlet moves them on VASP's forces, with no thermostat and a time step that keeps each move under about 0.1 Å. As bonds stretch, the electrons are solved again from spin-polarised starts, and a lower state is taken. A trial near the threshold then goes back to about where that state became the lower. The energy that it still gains is added to the outward motion of the kicked atoms and their ligands. A trial ends once the leading atom has turned back, or has come clear, with whatever it carries, by 2.5 Å more than the covalent radii's sum and at least 4 Å, or by 0.8 Å less once it's over the whole slab and pulled by under 0.2 eV/Å. One that does neither in 1.6 ps or 700 steps, or that nears the slab's next image, counts as not leaving. One that is clear counts as leaving if it has energy to spare. That is its kinetic energy along the normal, less the binding that remains and the numerical drift of the total energy, of which a hot molecule, or one with atoms that weren't kicked, is charged only its rise's share. The binding comes from the slab and the fragment calculated apart, each neutral and as it stands. Kicks are tried until one that takes it off and one that doesn't lie within 6%. That assumes that a stronger kick never does less, which can fail where the atom runs into others or can take them with it. Where that seemed likely, a weaker kick was tried too.", "limits": "This is one site and one direction, and counts only the first flight. What leaves is taken to be neutral, and the electrons stay in their lowest state that was found. Their total spin is free to change, which a real flight may be too quick for, and would then cost more. There are no vibrations, which would spread the threshold, and no spin–orbit coupling, which would lower it for a heavy open-shell atom. It isn't the ion energy at which sputtering begins, since an ion passes on only part of its energy, and that has to be turned outwards.", "check_against_measurements": "Three thresholds in r²SCAN were checked against electron-beam damage. A threshold's largest part is the energy to free an atom, which was checked by 24 elements' cohesive energies, without zero-point or spin–orbit terms. In r²SCAN those are a mean of 0.36 eV (6%) off, and the differences between elements 0.51 eV (25%), of which 94% have the right sign. The three thresholds meet the marks that were set beforehand, but those differences miss theirs, of 20%, so a comparison between elemental solids is rough. Its bonds to other elements weren't checked.", "slab": "Al₆₀Cl₉, over 83 Å². The slab was cut from the bulk crystal, with 5 atomic layers. The lowest 2 are held at the bulk's places. The modified layer is the lowest, in r²SCAN+rVV10 in our DFT code, of those that learned potentials proposed after 9,635 trial structures. A plasma leaves a layer that is less ordered, and often thicker. Its lattice is r²SCAN+rVV10's, from our DFT code. Its free atoms were relaxed in r²SCAN in VASP, to a largest force of 0.04 eV/Å.", "threshold_in_r²SCAN": {"eV": 6.55, "between_eV": [6.509, 6.867], "found": "where the spare energy vanishes, by interpolation", "the_Cl_leaves_just_above_it_as": "Cl", "ratio_to_the_frozen_removal_energy": 1.31}, "the_kicked_atoms": {"about": "In r²SCAN, before the kick. Bonds are judged by distance, up to 1.25 times the covalent radii's sum, but none is counted between a compound's cations, and only one for an H on a non-metal. Bader's charges scatter by about 0.1 e between like atoms.", "kicked_mass_Da": 35.5, "depth_of_the_Cl_under_the_highest_atom_Å": 0.0, "bonds_to_the_rest_Å": {"Cl–Al": [2.08]}, "Bader_charges_e": {"the_kicked_Cl": -0.78, "mean_of_the_atoms_that_hold_it": {"Al": 2.37}}}, "frozen_removal_energy": {"about": "The energy to take the kicked atoms far away with every atom frozen, theirs and the slab's, as single points on the r²SCAN structure. The slab and the free atoms are each neutral, and each the lowest that a few starting spins led to. The other methods start from r²SCAN's electronic states, and only rVV10 has long-range dispersion. Nothing relaxes, so it's more than a desorption energy.", "eV": {"r²SCAN": 4.99, "r²SCAN+rVV10": 5.06, "PBEsol": 5.09, "RPBE": 4.68}, "the_methods": "agree that it costs energy", "spread_eV": 0.41, "spread_%_of_r²SCAN's": 8.3, "moments_in_r²SCAN_μB": {"free Cl": 1, "the slab that is left": 0.71}, "note": "The slab that is left has 0.7 μB in PBEsol and 0.7 μB in RPBE."}, "trials_in_r²SCAN": [{"kick_eV": 5.43, "outcome": "Cl comes clear, but would fall back", "after_fs": 334, "steps_calculated": 106, "highest_rise_Å": 3.39, "kinetic_energy_along_the_normal_eV": 0.0, "binding_that_remains_eV": 0.52, "spare_eV": -0.49, "drift_of_the_total_energy_%_of_the_kick": -0.5}, {"kick_eV": 6.509, "outcome": "Cl comes clear, but would fall back", "after_fs": 107, "steps_calculated": 40, "highest_rise_Å": 3.41, "kinetic_energy_along_the_normal_eV": 0.59, "binding_that_remains_eV": 0.67, "spare_eV": -0.07, "gained_by_changes_of_spin_state_eV": 0.02, "drift_of_the_total_energy_%_of_the_kick": 0.0}, {"kick_eV": 6.867, "outcome": "Cl leaves", "after_fs": 93, "steps_calculated": 39, "highest_rise_Å": 3.43, "kinetic_energy_along_the_normal_eV": 1.14, "binding_that_remains_eV": 0.53, "spare_eV": 0.6, "gained_by_changes_of_spin_state_eV": 0.02, "drift_of_the_total_energy_%_of_the_kick": 0.2}, {"kick_eV": 7.287, "outcome": "Cl leaves", "after_fs": 81, "steps_calculated": 44, "highest_rise_Å": 3.36, "kinetic_energy_along_the_normal_eV": 1.72, "binding_that_remains_eV": 0.49, "spare_eV": 1.22, "gained_by_changes_of_spin_state_eV": 0.03, "drift_of_the_total_energy_%_of_the_kick": 0.2}], "the_slowest_flight_that_left": {"about": "In r²SCAN, after the kick of 6.867 eV. The rise, the kinetic energy and the pull are along the normal, for the centre of mass of the kicked atoms with any ligands that hung on them, less any that have broken away. Their moment is that within the PAW spheres, which hold only part of it.", "columns": ["fs", "rise_Å", "kinetic_energy_eV", "the_cell's_potential_energy_eV", "pull_back_eV_per_Å", "moment_μB"], "rows": [[8.89, 0.53, 5.77, 1.06, 3.01, 0.0], [19.15, 1.06, 4.21, 2.41, 2.74, 0.0], [29.11, 1.5, 3.11, 3.33, 2.23, 0.0], [43.26, 2.03, 2.12, 4.18, 1.39, 0.3], [60.02, 2.55, 1.57, 4.73, 0.79, 0.41], [79.07, 3.08, 1.26, 4.97, 0.42, 0.44]], "hardest_pull_eV_per_Å": 3.06, "at_a_rise_of_Å": 0.61, "as_Cl_comes_clear": {"angle_from_the_normal_deg": 13, "kinetic_energy_of_its_sideways_motion_eV": 0.06, "kinetic_energy_of_the_slab_eV": 0.79, "largest_move_of_an_atom_of_the_slab_Å": 0.63}}, "least_energy_of_a_particle_that_could_give_the_kick": {"about": "By the kinematics of one elastic head-on collision, from the r²SCAN threshold. They hold only for one direct hit from behind the atom, as by an electron that has crossed a thin foil, and aren't thresholds for a plasma's ions.", "an_ion_eV": {"He": 18.0, "Ne": 7.08, "Ar": 6.57, "Kr": 7.83, "Xe": 9.78}, "an_electron_keV": 96.6}, "tests_of_the_method": {"The frozen removal energy in r²SCAN on a shifted 4×4 mesh": {"eV": 4.98, "difference_eV": -0.01, "difference_%": -0.3}}, "structure": {"about": "In Å, with atoms counted from 0.", "cell": [[9.77, 0.0, 0.0], [-4.885, 8.461, 0.0], [0.0, 0.0, 28.8]], "symbols": ["Al", "Al", "Al", "Al", "Al", "Al", "Al", "Al", "Al", "Al", "Al", "Al", "Al", "Al", "Al", "Al", "Al", "Al", "Al", "Al", "Al", "Al", "Al", "Al", "Al", "Al", "Al", "Al", "Al", "Al", "Al", "Al", "Al", "Al", "Al", "Al", "Al", "Al", "Al", "Al", "Al", "Al", "Al", "Al", "Al", "Al", "Al", "Al", "Al", "Al", "Cl", "Al", "Al", "Al", "Al", "Al", "Al", "Al", "Al", "Al", "Al", "Cl", "Cl", "Cl", "Cl", "Cl", "Cl", "Cl", "Cl"], "positions": [[-1.628, 2.82, 2.0], [-1.628, 5.64, 2.0], [-4.071, 7.051, 2.0], [0.814, 1.41, 2.0], [0.814, 4.23, 2.0], [3.256, 0.0, 2.0], [3.256, 2.82, 2.0], [3.256, 5.64, 2.0], [0.814, 7.051, 2.0], [5.699, 1.41, 2.0], [5.699, 4.23, 2.0], [8.141, 0.0, 2.0], [-0.814, 1.41, 4.303], [-0.814, 4.23, 4.303], [-3.256, 5.64, 4.303], [1.628, 0.0, 4.303], [1.628, 2.82, 4.303], [-0.814, 7.051, 4.303], [4.071, 1.41, 4.303], [4.071, 4.23, 4.303], [1.628, 5.64, 4.303], [6.513, 0.0, 4.303], [6.513, 2.82, 4.303], [4.071, 7.051, 4.303], [-0.008, -0.027, 6.645], [-0.038, 2.79, 6.667], [-2.469, 4.196, 6.718], [-2.449, 7.021, 6.645], [2.434, 1.424, 6.672], [-0.031, 5.615, 6.649], [-4.098, 7.058, 8.948], [0.803, 1.426, 9.015], [3.241, 0.019, 8.956], [0.831, 4.207, 8.978], [1.618, 2.805, 11.471], [4.877, 0.009, 6.67], [4.869, 2.813, 6.691], [2.439, 4.208, 6.669], [2.441, 7.019, 6.671], [7.302, 1.403, 6.665], [4.883, 5.589, 6.66], [0.811, 7.048, 8.939], [5.679, 1.458, 9.057], [3.275, 2.84, 9.134], [3.283, 5.622, 9.06], [8.159, 0.001, 8.987], [1.565, 5.68, 11.235], [6.516, -0.023, 11.219], [4.067, 1.366, 11.349], [3.126, 7.919, 15.009], [3.814, 7.927, 16.972], [-1.663, 2.796, 9.143], [-1.648, 5.586, 9.037], [-3.22, 5.735, 11.309], [1.634, -0.002, 11.331], [-0.791, 1.331, 11.483], [-0.758, 4.195, 11.373], [-0.795, 7.099, 11.226], [5.684, 4.231, 9.17], [-1.763, 10.374, 14.844], [4.067, 6.976, 11.455], [-0.065, 10.713, 13.426], [-2.335, 4.525, 13.104], [4.23, 6.373, 13.852], [-1.219, 1.362, 14.044], [-1.135, 10.917, 16.745], [1.71, 3.352, 13.989], [2.347, -0.031, 14.544], [1.08, 7.509, 14.672]], "held_atoms": [0, 1, 2, 3, 4, 5, 6, 7, 8, 9, 10, 11, 12, 13, 14, 15, 16, 17, 18, 19, 20, 21, 22, 23], "kicked_atoms": [50], "direction_of_the_kick": [0, 0, 1], "moves_of_over_0.2_Å_by_the_end_of_the_trial_at_6.867_eV": {"Al 49": [0.16, -0.01, 0.61], "Cl 50": [-0.41, 0.0, 3.43], "Cl 63": [0.04, 0.15, 0.5], "Cl 64": [0.06, -0.15, 0.59], "Cl 68": [0.17, 0.02, 0.47]}}, "run_times": ["r²SCAN relaxation in VASP (69 atoms): 2,121 s on 32 vCPUs (Intel Xeon).", "single point in VASP (r²SCAN), 10 runs (64 to 69 atoms): 187 to 3,910 s each on 32 vCPUs (AMD EPYC, Intel Xeon).", "single points of a free atom or molecule in VASP, in several spin states (r²SCAN), 3 runs (1 to 5 atoms): 31 to 310 s each on 16 vCPUs (AMD EPYC, Intel Xeon).", "a leg of a r²SCAN trajectory in VASP, 6 runs (69 atoms): 1,047 to 6,129 s each on 32 vCPUs (AMD EPYC, Intel Xeon).", "single points in VASP (r²SCAN, r²SCAN+rVV10, PBEsol, RPBE), 2 runs (68 to 69 atoms): 248 to 898 s each on 32 vCPUs (AMD EPYC).", "single points of a free atom or molecule in VASP, in several spin states (r²SCAN, r²SCAN+rVV10, PBEsol, RPBE) (1 atoms): 41 s on 16 vCPUs (AMD EPYC).", "r²SCAN single point in VASP, with Bader's charges by critic2 (69 atoms): 221 s on 32 vCPUs (AMD EPYC)."]}